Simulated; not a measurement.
{"formula": "CsLiYCl5", "space_group": "C2/c", "property": "band gap", "method": {"name": "HSE06, without phonons or spin–orbit coupling, but for the values that name the coupling", "program": "dft"}, "notes": ["Coordinates of k are in the reciprocal axes of the conventional cell."], "values": {"band_gap_eV": 6.2, "gap_type": "direct", "valence_top_at": "Γ", "conduction_bottom_at": "Γ", "least_direct_gap_eV": 6.2, "band_gap_with_spin_orbit_eV": 6.2}, "structure": {"cell": {"a": 8.801, "b": 12.08, "c": 9.886, "beta": 110.43}, "sites": [["Cs", "4e", 0, 0.3487, 0.25], ["Li", "4e", 0, 0.6896, 0.25], ["Y", "4a", 0, 0, 0], ["Cl", "4e", 0, 0.0718, 0.25], ["Cl", "8f", 0.0987, 0.1994, 0.6004], ["Cl", "8f", 0.1997, 0.4253, 0.9312]], "relaxed_in": "r²SCAN+rVV10", "starting_structure": "a calculated one from the Alexandria database"}, "ground_state": {"method": "r²SCAN+rVV10", "program": "dft", "energy_above_hull_meV_per_atom": 59, "band_gap_eV": 5.27, "magnetic_order": "none"}, "notes_on_the_results": {"notes": ["The valence bands are as high at the zone-boundary point k = (0.5, 0.5, 0), to within 0.01 eV.", "Spin–orbit coupling doesn't change the gap in r²SCAN on this structure, and so is taken not to change HSE06's."], "on_the_method": {"known_error": "In our tests on 19 halides to which it gave over 6 eV, HSE06 was 2 eV narrower than the measured gap on average."}}, "run_times": {"this_property": ["HSE06 single point with band energies (16 atoms, 12 k-points, bands at 4 k-points): 12 s on 16 vCPUs (AMD EPYC).", "r²SCAN single point (16 atoms, 3×3×3 k-mesh): 13 s on 4 vCPUs (Intel Xeon).", "r²SCAN single point (16 atoms, 96 k-points): 13 s on 16 vCPUs (Intel Xeon).", "r²SCAN single point with band energies, 2 runs (16 atoms, 3×3×3 k-mesh): 12 s (bands at 55 k-points) and 46 s (bands at 39 k-points) on 16 vCPUs (Intel Xeon).", "r²SCAN+SOC single point with band energies (16 atoms, 3×3×3 k-mesh, with a search for the band edges over many further k-points): 16 s on 16 vCPUs (Intel Xeon).", "Together these used 27 vCPU-minutes.", "Of these, the runs added for a study of the band edges with spin–orbit coupling (methods run: r²SCAN, r²SCAN+SOC) used 24 vCPU-minutes.", "A calculation may also rest on runs that weren't added for it."]}}